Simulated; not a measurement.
{"formula": "LiHoW2O8", "space_group": "P2/c", "property": "electric field gradients and quadrupole couplings", "method": {"name": "r²SCAN", "program": "our DFT code", "known_error": "In our tests on 74 crystals, 83 quadrupole couplings of various elements lay typically 10% from the measured ones, and within 25% four times in five, though small ones can be far off."}, "notes": ["The gradients are for atoms at rest. Vzz is the tensor's principal value of largest size. A coupling is the size of eQVzz/h, for the isotope's tabulated quadrupole moment Q (Stone, IAEA, INDC(NDS)-0833, 2021). A site's number counts its element's sites in the structure's order.", "Spin–orbit coupling is left out, which can move the gradients at and beside W. In our tests it moved some heavy elements' by next to nothing, and Bi's in Bi₂Se₃ by over half.", "We haven't compared a gradient at W with measurement, so the known error doesn't cover it.", "Any hyperfine field from the 4f moments of Ho is left out.", "The remaining notes are on the crystal's structure and ground state.", "Ho is calculated as trivalent, with its 4f electrons held in the core, so their moment and levels are left out. Its PAW file is pslibrary's, regenerated with an added f projector that was set by agreement with VASP.", "The gap in r²SCAN is usually too narrow, but the 4f levels that are left out, above all Pr's and Tb's, can really lie inside a wide gap, and make the real one narrower still.", "The ground state's values with spin–orbit coupling are our DFT code's without it, plus the changes that VASP finds in r²SCAN, since our DFT code can't add it with our PAW files that hold 4f electrons in the core."], "caution": "Some of these results are doubtful; see the notes after them.", "values": {"sites": {"Li": {"Vzz_1e21_V_per_m2": 0.106, "asymmetry": 0.72, "Vzz_axis": "along b", "isotope": "7Li", "quadrupole_coupling_size_MHz": 0.103, "highest_NQR_line_MHz": 0.056}, "Ho": {"Vzz_1e21_V_per_m2": null}, "W": {"Vzz_1e21_V_per_m2": -24.0, "asymmetry": 0.98}, "O1": {"Vzz_1e21_V_per_m2": 3.27, "asymmetry": 0.66, "isotope": "17O", "quadrupole_coupling_size_MHz": 2.02, "highest_NQR_line_MHz": 0.566}, "O2": {"Vzz_1e21_V_per_m2": -1.41, "asymmetry": 0.81, "isotope": "17O", "quadrupole_coupling_size_MHz": 0.871, "highest_NQR_line_MHz": 0.238}, "O3": {"Vzz_1e21_V_per_m2": -1.76, "asymmetry": 0.51, "isotope": "17O", "quadrupole_coupling_size_MHz": 1.09, "highest_NQR_line_MHz": 0.313}, "O4": {"Vzz_1e21_V_per_m2": 2.11, "asymmetry": 0.66, "isotope": "17O", "quadrupole_coupling_size_MHz": 1.31, "highest_NQR_line_MHz": 0.366}}}, "structure": {"cell": {"a": 4.976, "b": 5.842, "c": 10.849, "beta": 113.82}, "sites": [["Li", "2e", 0, 0.2615, 0.25], ["Ho", "2f", 0.5, 0.6925, 0.25], ["W", "4g", 0.2658, 0.1813, 0.0176], ["O", "4g", 0.1483, 0.1085, 0.5955], ["O", "4g", 0.2268, 0.373, 0.1364], ["O", "4g", 0.2867, 0.3692, 0.8919], ["O", "4g", 0.3527, 0.0864, 0.3863]], "relaxed_in": "r²SCAN", "starting_structure": "a calculated one from the Materials Project"}, "ground_state": {"method": "r²SCAN", "program": "our DFT code", "energy_above_hull_meV_per_atom": 0, "magnetic_order_without_4f_moments": "none"}, "notes_on_the_results": {"notes": ["In 10²¹ V/m², Vzz comes out as +14.6 (asymmetry 0.73) at Ho. That isn't given as a value, since the 4f electrons are frozen as a round shell, which leaves out their own gradient.", "Where the asymmetry is near 1, Vzz's sign and axis say little."]}, "run_times": {"this_property": ["Our DFT code, r²SCAN single point with electric field gradients (24 atoms, 140 k-points): 13 s on 16 vCPUs (AMD EPYC)."]}}